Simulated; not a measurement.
{"formula": "NaTcO4", "space_group": "I4_1/a", "property": "relaxed structure and formation energy", "method": {"name": "r²SCAN", "program": "dft", "known_error": "On oxides and halides in our tests, it missed measured formation enthalpies by 0.07 eV per atom and volumes by 1% on average. Its competing phases and elements may have used any of our builds. Put on one zero, their energies agreed within 0.13 meV per atom in nine of ten, but about one magnetic run in fifty ended in another state."}, "notes": ["A learned potential took the relaxation's first steps, and DFT finished it. No distortion of lower symmetry was looked for, except any that an order of spins or orbitals brings, so the crystal may be unstable against one.", "The hull is built from a list of measured and predicted phases of these elements, in the same method. Most of those were relaxed by a learned potential and then loosely by DFT, which in a few left the potential's cell as it was.", "In our tests the cohesive energies of 22 transition metals missed by 0.4 eV per atom on average, and a compound carries its elements' errors in proportion.", "The density takes Tc's mass number as 98.", "The formation energy is relative to bcc Na, hcp Tc and O₂ molecules.", "Technetium has no stable isotope, so this crystal is radioactive.", "The gap in r²SCAN is typically 20 to 30% too narrow, by our tests."], "caution": "Some of these results are doubtful; see the notes after them.", "structure": {"origin_choice": 2, "cell": {"a": 5.305, "c": 11.659}, "sites": [["Na", "4a", 0, 0.25, 0.125], ["Tc", "4b", 0, 0.25, 0.625], ["O", "16f", 0.133, 0.0177, 0.7078]], "relaxed_in": "r²SCAN", "before_relaxation": {"source": "a calculated one from the Open Quantum Materials Database", "space_group": "I4_1/a", "origin_choice": 2, "cell": {"a": 5.237, "c": 11.605}, "sites": [["Na", "4a", 0, 0.25, 0.125], ["Tc", "4b", 0, 0.25, 0.625], ["O", "16f", 0.1332, 0.0092, 0.7095]]}}, "values": {"formation_energy_eV_per_atom": -1.777, "energy_above_hull_meV_per_atom": 0, "cohesive_energy_eV_per_atom": 4.89, "band_gap_eV": 3.18, "gap_is_direct": true, "least_direct_gap_eV": 3.18, "density_g_per_cm3": 3.74, "volume_Å3_per_atom": 13.67, "magnetic_order": "none", "dimensions_of_bonding": 3, "is_polar": false, "nearest_neighbours_Å": {"Tc–O": 1.72, "Na–O": 2.51}, "neighbours": {"Na": "8 O (4 at 2.51 and 4 at 2.60 Å) [NaO₈ triangular dodecahedron]", "Tc": "4 O at 1.72 Å [TcO₄ tetrahedron]", "O": "1 Tc at 1.72 Å and 2 Na at 2.51 and 2.60 Å"}, "shortest_distances_of_other_pairs_Å": {"Na–Tc": 3.75, "Na–Na": 3.94, "Tc–Tc": 3.94}, "lowest_mixture_of_other_formulas": [{"formula": "Na3Tc2O8", "space_group": "C2/m", "share_of_atoms": 0.722, "formation_energy_eV_per_atom": -1.784, "structure_is_from": "Alexandria"}, {"formula": "Tc2O7", "space_group": "Pbca", "share_of_atoms": 0.25, "formation_energy_eV_per_atom": -1.381, "structure_is_from": "the Materials Project"}, {"formula": "O2", "space_group": "C2/m", "share_of_atoms": 0.028, "formation_energy_eV_per_atom": -0.028, "structure_is_from": "the Materials Project"}], "energy_above_that_mixture_meV_per_atom": -143}, "notes_on_the_results": {"notes": ["Through its 8 O, Na shares edges with 4 Na, and corners with 8 Tc. Through its 4 O, Tc shares corners with 8 Na.", "Learned potentials relaxed some other structures of this formula and put them higher, and DFT didn't calculate them, so one may still be lower. The nearest is in space group Pnma, and is estimated to lie about 30 meV per atom higher.", "The relaxed crystal is itself among the listed phases, one built by analogy with a form of NaReO₄.", "No moments survive from a start with parallel spins.", "The band gap is direct, at Γ."]}, "run_times": {"relaxation_and_ground_state": ["r²SCAN single point, 2 runs (12 atoms): 9 s (75 k-points, spin-polarised) and 9 s (245 k-points) on 4 vCPUs (AMD EPYC).", "r²SCAN relaxation (12 atoms, 75 k-points, 5 steps): 11 s on 4 vCPUs (AMD EPYC).", "r²SCAN single point with band energies, 2 runs (12 atoms, 75 k-points): 6 s (bands at 3 k-points) and 11 s (bands at 80 k-points) on 4 vCPUs (AMD EPYC).", "Together these used 3.1 vCPU-minutes."]}}